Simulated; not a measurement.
{"series": "Core levels after adsorption of Ru(EtCp)2 on hydroxylated crystalline oxides", "what_changes": "the oxide", "about": "These values are gathered from the members' own records, and the series may have further members that aren't given here. A pair of members is compared in the methods that have both. The methods disagree on it if two put it in opposite orders, each by more than any stated margin, and it's otherwise too close to tell if one is within that margin. Signs are counted likewise. A percentage is null where the mean size is within the margin. Agreement between methods doesn't show that they're right.", "quantities": [{"quantity": "Ru 3d5/2 binding energy from the clean face's vacuum level, in eV", "methods_and_checks": ["Plane-wave PAW DFT in VASP 6.6.1, as the difference of total energies with and without a core hole, corrected on a surface for the hole's periodic images. Each functional takes the same structure, which r²SCAN+rVV10 in our DFT code relaxed, mostly from a learned potential's proposal. Each element's binding energies are tied to one measured line, so the functionals' agreement on their size shows little, and it's their changes between members that test them. The runs have a frozen core, and on our test molecules r²SCAN's 2p shifts of Al, Si, P and S were on average 6 to 7% larger than all-electron PySCF's, by up to 0.6 eV, and some metals' were off by as large a share or more. A small shift whose initial- and final-state parts nearly cancel can be off by a larger one. A member with unlike atoms of an element gives the sort that its note names. Unless the quantity names an element, that atom can be of another element from one member to the next, as the one that binds comes first. Outside metals each face has its own zero, its vacuum level, so a change of binding energy between faces includes that of their potentials, and spectra wouldn't show it as it stands. Members can differ in their site and coverage, and their own records have the known errors."], "members": [{"member": "hydroxylated α-Al₂O₃(0001), with 15.3 bridging OH per nm²", "note": "3d5/2 of Ru in Ru(EtCp)2 (which has no bond to the surface), bonded to 10 C; its sort is unchecked against measurements", "r²SCAN": 284.71, "HSE06": 284.7, "PBEsol": 284.62}, {"member": "hydroxylated monoclinic ZrO₂(-111), with 4.5 bridging OH per nm²", "note": "3d5/2 of Ru in Ru(EtCp)2, bonded to 10 C; its sort is unchecked against measurements", "r²SCAN": 285.04, "HSE06": 285.05, "PBEsol": 284.92}, {"member": "hydroxylated monoclinic HfO₂(-111), with 2.3 terminal OH and 2.3 bridging OH per nm²", "note": "3d5/2 of Ru in Ru(EtCp)2 (which has no bond to the surface), bonded to 10 C; its sort is unchecked against measurements", "r²SCAN": 285.2, "HSE06": 285.2, "PBEsol": 285.08}], "agreement": {"margin": 0.1, "all methods": {"on_each_member's_sign": {"agree": 3, "disagree": 0}, "on_each_pair's_order": {"agree": 3, "disagree": 0}}, "HSE06 against r²SCAN": {"on_each_member's_sign": {"agree": 3, "disagree": 0}, "on_each_pair's_order": {"agree": 3, "disagree": 0}, "mean_difference": 0.0, "mean_absolute_difference_as_percent_of_the_mean_size": 0.0, "mean_absolute_difference_in_changes_between_members_as_percent_of_their_mean_size": 4.1}, "PBEsol against r²SCAN": {"on_each_member's_sign": {"agree": 3, "disagree": 0}, "on_each_pair's_order": {"agree": 3, "disagree": 0}, "mean_difference": -0.11, "mean_absolute_difference_as_percent_of_the_mean_size": 0.0, "mean_absolute_difference_in_changes_between_members_as_percent_of_their_mean_size": 6.1}}}, {"quantity": "shift from free Ru(EtCp)2's Ru bonded to 10 C, in eV", "methods_and_checks": ["Plane-wave PAW DFT in VASP 6.6.1, as the difference of total energies with and without a core hole, corrected on a surface for the hole's periodic images. Each functional takes the same structure, which r²SCAN+rVV10 in our DFT code relaxed, mostly from a learned potential's proposal. Each element's binding energies are tied to one measured line, so the functionals' agreement on their size shows little, and it's their changes between members that test them. The runs have a frozen core, and on our test molecules r²SCAN's 2p shifts of Al, Si, P and S were on average 6 to 7% larger than all-electron PySCF's, by up to 0.6 eV, and some metals' were off by as large a share or more. A small shift whose initial- and final-state parts nearly cancel can be off by a larger one. A member with unlike atoms of an element gives the sort that its note names. Unless the quantity names an element, that atom can be of another element from one member to the next, as the one that binds comes first. Outside metals each face has its own zero, its vacuum level, so a change of binding energy between faces includes that of their potentials, and spectra wouldn't show it as it stands. Members can differ in their site and coverage, and their own records have the known errors."], "members": [{"member": "hydroxylated α-Al₂O₃(0001), with 15.3 bridging OH per nm²", "note": "3d5/2 of Ru in Ru(EtCp)2 (which has no bond to the surface), bonded to 10 C; counted from free Ru(EtCp)2's Ru bonded to 10 C; its sort is unchecked against measurements", "r²SCAN": -0.77, "HSE06": -0.79, "PBEsol": -0.8}, {"member": "hydroxylated monoclinic ZrO₂(-111), with 4.5 bridging OH per nm²", "note": "3d5/2 of Ru in Ru(EtCp)2, bonded to 10 C; counted from free Ru(EtCp)2's Ru bonded to 10 C; its sort is unchecked against measurements", "r²SCAN": -0.44, "HSE06": -0.43, "PBEsol": -0.51}, {"member": "hydroxylated monoclinic HfO₂(-111), with 2.3 terminal OH and 2.3 bridging OH per nm²", "note": "3d5/2 of Ru in Ru(EtCp)2 (which has no bond to the surface), bonded to 10 C; counted from free Ru(EtCp)2's Ru bonded to 10 C; its sort is unchecked against measurements", "r²SCAN": -0.28, "HSE06": -0.28, "PBEsol": -0.34}], "agreement": {"margin": 0.1, "all methods": {"on_each_member's_sign": {"agree": 3, "disagree": 0}, "on_each_pair's_order": {"agree": 3, "disagree": 0}}, "HSE06 against r²SCAN": {"on_each_member's_sign": {"agree": 3, "disagree": 0}, "on_each_pair's_order": {"agree": 3, "disagree": 0}, "mean_difference": -0.00333, "mean_absolute_difference_as_percent_of_the_mean_size": 2.0, "mean_absolute_difference_in_changes_between_members_as_percent_of_their_mean_size": 6.1}, "PBEsol against r²SCAN": {"on_each_member's_sign": {"agree": 3, "disagree": 0}, "on_each_pair's_order": {"agree": 3, "disagree": 0}, "mean_difference": -0.0533, "mean_absolute_difference_as_percent_of_the_mean_size": 10.7, "mean_absolute_difference_in_changes_between_members_as_percent_of_their_mean_size": 8.2}}}, {"quantity": "C 1s binding energy from the clean face's vacuum level, in eV", "methods_and_checks": ["Plane-wave PAW DFT in VASP 6.6.1, as the difference of total energies with and without a core hole, corrected on a surface for the hole's periodic images. Each functional takes the same structure, which r²SCAN+rVV10 in our DFT code relaxed, mostly from a learned potential's proposal. Each element's binding energies are tied to one measured line, so the functionals' agreement on their size shows little, and it's their changes between members that test them. The runs have a frozen core, and on our test molecules r²SCAN's 2p shifts of Al, Si, P and S were on average 6 to 7% larger than all-electron PySCF's, by up to 0.6 eV, and some metals' were off by as large a share or more. A small shift whose initial- and final-state parts nearly cancel can be off by a larger one. A member with unlike atoms of an element gives the sort that its note names. Unless the quantity names an element, that atom can be of another element from one member to the next, as the one that binds comes first. Outside metals each face has its own zero, its vacuum level, so a change of binding energy between faces includes that of their potentials, and spectra wouldn't show it as it stands. Members can differ in their site and coverage, and their own records have the known errors."], "members": [{"member": "hydroxylated α-Al₂O₃(0001), with 15.3 bridging OH per nm²", "note": "1s of C in Ru(EtCp)2 (which has no bond to the surface), bonded to H, 2 C and Ru; its sort is unchecked against measurements", "r²SCAN": 288.88, "HSE06": 288.95, "PBEsol": 288.98}, {"member": "hydroxylated monoclinic ZrO₂(-111), with 4.5 bridging OH per nm²", "note": "1s of C in Ru(EtCp)2, bonded to H, 2 C and Ru, and to Zr of the surface; its sort is unchecked against measurements", "r²SCAN": 289.18, "HSE06": 289.28, "PBEsol": 289.27}, {"member": "hydroxylated monoclinic HfO₂(-111), with 2.3 terminal OH and 2.3 bridging OH per nm²", "note": "1s of C in Ru(EtCp)2 (which has no bond to the surface), bonded to H, 2 C and Ru; its sort is unchecked against measurements", "r²SCAN": 289.54, "HSE06": 289.62, "PBEsol": 289.62}], "agreement": {"margin": 0.1, "all methods": {"on_each_member's_sign": {"agree": 3, "disagree": 0}, "on_each_pair's_order": {"agree": 3, "disagree": 0}}, "HSE06 against r²SCAN": {"on_each_member's_sign": {"agree": 3, "disagree": 0}, "on_each_pair's_order": {"agree": 3, "disagree": 0}, "mean_difference": 0.0833, "mean_absolute_difference_as_percent_of_the_mean_size": 0.0, "mean_absolute_difference_in_changes_between_members_as_percent_of_their_mean_size": 4.5}, "PBEsol against r²SCAN": {"on_each_member's_sign": {"agree": 3, "disagree": 0}, "on_each_pair's_order": {"agree": 3, "disagree": 0}, "mean_difference": 0.09, "mean_absolute_difference_as_percent_of_the_mean_size": 0.0, "mean_absolute_difference_in_changes_between_members_as_percent_of_their_mean_size": 3.0}}}, {"quantity": "shift from free Ru(EtCp)2's C bonded to H, 2 C and Ru, in eV", "methods_and_checks": ["Plane-wave PAW DFT in VASP 6.6.1, as the difference of total energies with and without a core hole, corrected on a surface for the hole's periodic images. Each functional takes the same structure, which r²SCAN+rVV10 in our DFT code relaxed, mostly from a learned potential's proposal. Each element's binding energies are tied to one measured line, so the functionals' agreement on their size shows little, and it's their changes between members that test them. The runs have a frozen core, and on our test molecules r²SCAN's 2p shifts of Al, Si, P and S were on average 6 to 7% larger than all-electron PySCF's, by up to 0.6 eV, and some metals' were off by as large a share or more. A small shift whose initial- and final-state parts nearly cancel can be off by a larger one. A member with unlike atoms of an element gives the sort that its note names. Unless the quantity names an element, that atom can be of another element from one member to the next, as the one that binds comes first. Outside metals each face has its own zero, its vacuum level, so a change of binding energy between faces includes that of their potentials, and spectra wouldn't show it as it stands. Members can differ in their site and coverage, and their own records have the known errors."], "members": [{"member": "hydroxylated α-Al₂O₃(0001), with 15.3 bridging OH per nm²", "note": "1s of C in Ru(EtCp)2 (which has no bond to the surface), bonded to H, 2 C and Ru; counted from free Ru(EtCp)2's C bonded to H, 2 C and Ru (the mean of 8 such atoms, at 289.82 eV in r²SCAN, which lie from 289.76 to 289.88); its sort is unchecked against measurements", "r²SCAN": -0.94, "HSE06": -0.95, "PBEsol": -0.97}, {"member": "hydroxylated monoclinic ZrO₂(-111), with 4.5 bridging OH per nm²", "note": "1s of C in Ru(EtCp)2, bonded to H, 2 C and Ru, and to Zr of the surface; counted from free Ru(EtCp)2's C bonded to H, 2 C and Ru (the one at 289.87 eV in r²SCAN, 1.43, 1.43 and 2.18 Å from its heavy neighbours); its sort is unchecked against measurements", "r²SCAN": -0.69, "HSE06": -0.68, "PBEsol": -0.73}, {"member": "hydroxylated monoclinic HfO₂(-111), with 2.3 terminal OH and 2.3 bridging OH per nm²", "note": "1s of C in Ru(EtCp)2 (which has no bond to the surface), bonded to H, 2 C and Ru; counted from free Ru(EtCp)2's C bonded to H, 2 C and Ru (the one at 289.77 eV in r²SCAN, 1.43, 1.43 and 2.18 Å from its heavy neighbours); its sort is unchecked against measurements. Of its like atoms that share a line, only the one with the hole gives the shift. They differ in the gas, so a step to another member can include a change of atom.", "r²SCAN": -0.23, "HSE06": -0.23, "PBEsol": -0.28}], "agreement": {"margin": 0.1, "all methods": {"on_each_member's_sign": {"agree": 3, "disagree": 0}, "on_each_pair's_order": {"agree": 3, "disagree": 0}}, "HSE06 against r²SCAN": {"on_each_member's_sign": {"agree": 3, "disagree": 0}, "on_each_pair's_order": {"agree": 3, "disagree": 0}, "mean_difference": 0.0, "mean_absolute_difference_as_percent_of_the_mean_size": 1.1, "mean_absolute_difference_in_changes_between_members_as_percent_of_their_mean_size": 2.8}, "PBEsol against r²SCAN": {"on_each_member's_sign": {"agree": 3, "disagree": 0}, "on_each_pair's_order": {"agree": 3, "disagree": 0}, "mean_difference": -0.04, "mean_absolute_difference_as_percent_of_the_mean_size": 6.5, "mean_absolute_difference_in_changes_between_members_as_percent_of_their_mean_size": 2.8}}}, {"quantity": "shift from free Ru(EtCp)2's C bonded to 3 C and Ru, in eV", "methods_and_checks": ["Plane-wave PAW DFT in VASP 6.6.1, as the difference of total energies with and without a core hole, corrected on a surface for the hole's periodic images. Each functional takes the same structure, which r²SCAN+rVV10 in our DFT code relaxed, mostly from a learned potential's proposal. Each element's binding energies are tied to one measured line, so the functionals' agreement on their size shows little, and it's their changes between members that test them. The runs have a frozen core, and on our test molecules r²SCAN's 2p shifts of Al, Si, P and S were on average 6 to 7% larger than all-electron PySCF's, by up to 0.6 eV, and some metals' were off by as large a share or more. A small shift whose initial- and final-state parts nearly cancel can be off by a larger one. A member with unlike atoms of an element gives the sort that its note names. Unless the quantity names an element, that atom can be of another element from one member to the next, as the one that binds comes first. Outside metals each face has its own zero, its vacuum level, so a change of binding energy between faces includes that of their potentials, and spectra wouldn't show it as it stands. Members can differ in their site and coverage, and their own records have the known errors."], "members": [{"member": "hydroxylated α-Al₂O₃(0001), with 15.3 bridging OH per nm²", "note": "1s of C in Ru(EtCp)2 (which has no bond to the surface), bonded to 3 C and Ru; counted from free Ru(EtCp)2's C bonded to 3 C and Ru; its sort is unchecked against measurements", "r²SCAN": -0.84, "HSE06": -0.85, "PBEsol": -0.87}, {"member": "hydroxylated monoclinic ZrO₂(-111), with 4.5 bridging OH per nm²", "note": "1s of C in Ru(EtCp)2, bonded to 3 C and Ru; counted from free Ru(EtCp)2's C bonded to 3 C and Ru; its sort is unchecked against measurements", "r²SCAN": -0.38, "HSE06": -0.37, "PBEsol": -0.43}, {"member": "hydroxylated monoclinic HfO₂(-111), with 2.3 terminal OH and 2.3 bridging OH per nm²", "note": "1s of C in Ru(EtCp)2 (which has no bond to the surface), bonded to 3 C and Ru; counted from free Ru(EtCp)2's C bonded to 3 C and Ru; its sort is unchecked against measurements", "r²SCAN": -0.22, "HSE06": -0.22, "PBEsol": -0.27}], "agreement": {"margin": 0.1, "all methods": {"on_each_member's_sign": {"agree": 3, "disagree": 0}, "on_each_pair's_order": {"agree": 3, "disagree": 0}}, "HSE06 against r²SCAN": {"on_each_member's_sign": {"agree": 3, "disagree": 0}, "on_each_pair's_order": {"agree": 3, "disagree": 0}, "mean_difference": 0.0, "mean_absolute_difference_as_percent_of_the_mean_size": 1.4, "mean_absolute_difference_in_changes_between_members_as_percent_of_their_mean_size": 3.2}, "PBEsol against r²SCAN": {"on_each_member's_sign": {"agree": 3, "disagree": 0}, "on_each_pair's_order": {"agree": 3, "disagree": 0}, "mean_difference": -0.0433, "mean_absolute_difference_as_percent_of_the_mean_size": 9.0, "mean_absolute_difference_in_changes_between_members_as_percent_of_their_mean_size": 3.2}}}, {"quantity": "shift from free Ru(EtCp)2's C bonded to 3 H and C, in eV", "methods_and_checks": ["Plane-wave PAW DFT in VASP 6.6.1, as the difference of total energies with and without a core hole, corrected on a surface for the hole's periodic images. Each functional takes the same structure, which r²SCAN+rVV10 in our DFT code relaxed, mostly from a learned potential's proposal. Each element's binding energies are tied to one measured line, so the functionals' agreement on their size shows little, and it's their changes between members that test them. The runs have a frozen core, and on our test molecules r²SCAN's 2p shifts of Al, Si, P and S were on average 6 to 7% larger than all-electron PySCF's, by up to 0.6 eV, and some metals' were off by as large a share or more. A small shift whose initial- and final-state parts nearly cancel can be off by a larger one. A member with unlike atoms of an element gives the sort that its note names. Unless the quantity names an element, that atom can be of another element from one member to the next, as the one that binds comes first. Outside metals each face has its own zero, its vacuum level, so a change of binding energy between faces includes that of their potentials, and spectra wouldn't show it as it stands. Members can differ in their site and coverage, and their own records have the known errors."], "members": [{"member": "hydroxylated α-Al₂O₃(0001), with 15.3 bridging OH per nm²", "note": "1s of C in Ru(EtCp)2 (which has no bond to the surface), bonded to 3 H and C; counted from free Ru(EtCp)2's C bonded to 3 H and C; its sort is unchecked against measurements", "r²SCAN": -0.97, "HSE06": -0.97, "PBEsol": -1.01}, {"member": "hydroxylated monoclinic ZrO₂(-111), with 4.5 bridging OH per nm²", "note": "1s of C in Ru(EtCp)2, bonded to 3 H and C; counted from free Ru(EtCp)2's C bonded to 3 H and C; its sort is unchecked against measurements", "r²SCAN": -0.4, "HSE06": -0.39, "PBEsol": -0.45}, {"member": "hydroxylated monoclinic HfO₂(-111), with 2.3 terminal OH and 2.3 bridging OH per nm²", "note": "1s of C in Ru(EtCp)2 (which has no bond to the surface), bonded to 3 H and C; counted from free Ru(EtCp)2's C bonded to 3 H and C; its sort is unchecked against measurements", "r²SCAN": -0.45, "HSE06": -0.44, "PBEsol": -0.52}], "agreement": {"margin": 0.1, "all methods": {"on_each_member's_sign": {"agree": 3, "disagree": 0}, "on_each_pair's_order": {"agree": 2, "disagree": 0, "too_close_to_tell": 1}}, "HSE06 against r²SCAN": {"on_each_member's_sign": {"agree": 3, "disagree": 0}, "on_each_pair's_order": {"agree": 2, "disagree": 0, "too_close_to_tell": 1}, "mean_difference": 0.00667, "mean_absolute_difference_as_percent_of_the_mean_size": 1.1, "mean_absolute_difference_in_changes_between_members_as_percent_of_their_mean_size": 1.8}, "PBEsol against r²SCAN": {"on_each_member's_sign": {"agree": 3, "disagree": 0}, "on_each_pair's_order": {"agree": 2, "disagree": 0, "too_close_to_tell": 1}, "mean_difference": -0.0533, "mean_absolute_difference_as_percent_of_the_mean_size": 8.8, "mean_absolute_difference_in_changes_between_members_as_percent_of_their_mean_size": 5.3}}}, {"quantity": "shift from free Ru(EtCp)2's C bonded to 2 H and 2 C, in eV", "methods_and_checks": ["Plane-wave PAW DFT in VASP 6.6.1, as the difference of total energies with and without a core hole, corrected on a surface for the hole's periodic images. Each functional takes the same structure, which r²SCAN+rVV10 in our DFT code relaxed, mostly from a learned potential's proposal. Each element's binding energies are tied to one measured line, so the functionals' agreement on their size shows little, and it's their changes between members that test them. The runs have a frozen core, and on our test molecules r²SCAN's 2p shifts of Al, Si, P and S were on average 6 to 7% larger than all-electron PySCF's, by up to 0.6 eV, and some metals' were off by as large a share or more. A small shift whose initial- and final-state parts nearly cancel can be off by a larger one. A member with unlike atoms of an element gives the sort that its note names. Unless the quantity names an element, that atom can be of another element from one member to the next, as the one that binds comes first. Outside metals each face has its own zero, its vacuum level, so a change of binding energy between faces includes that of their potentials, and spectra wouldn't show it as it stands. Members can differ in their site and coverage, and their own records have the known errors."], "members": [{"member": "hydroxylated α-Al₂O₃(0001), with 15.3 bridging OH per nm²", "note": "1s of C in Ru(EtCp)2 (which has no bond to the surface), bonded to 2 H and 2 C; counted from free Ru(EtCp)2's C bonded to 2 H and 2 C; its sort is unchecked against measurements", "r²SCAN": -0.74, "HSE06": -0.74, "PBEsol": -0.77}, {"member": "hydroxylated monoclinic ZrO₂(-111), with 4.5 bridging OH per nm²", "note": "1s of C in Ru(EtCp)2, bonded to 2 H and 2 C; counted from free Ru(EtCp)2's C bonded to 2 H and 2 C; its sort is unchecked against measurements", "r²SCAN": -0.5, "HSE06": -0.49, "PBEsol": -0.56}, {"member": "hydroxylated monoclinic HfO₂(-111), with 2.3 terminal OH and 2.3 bridging OH per nm²", "note": "1s of C in Ru(EtCp)2 (which has no bond to the surface), bonded to 2 H and 2 C; counted from free Ru(EtCp)2's C bonded to 2 H and 2 C; its sort is unchecked against measurements", "r²SCAN": -0.24, "HSE06": -0.24, "PBEsol": -0.3}], "agreement": {"margin": 0.1, "all methods": {"on_each_member's_sign": {"agree": 3, "disagree": 0}, "on_each_pair's_order": {"agree": 3, "disagree": 0}}, "HSE06 against r²SCAN": {"on_each_member's_sign": {"agree": 3, "disagree": 0}, "on_each_pair's_order": {"agree": 3, "disagree": 0}, "mean_difference": 0.00333, "mean_absolute_difference_as_percent_of_the_mean_size": 0.7, "mean_absolute_difference_in_changes_between_members_as_percent_of_their_mean_size": 2.0}, "PBEsol against r²SCAN": {"on_each_member's_sign": {"agree": 3, "disagree": 0}, "on_each_pair's_order": {"agree": 3, "disagree": 0}, "mean_difference": -0.05, "mean_absolute_difference_as_percent_of_the_mean_size": 10.1, "mean_absolute_difference_in_changes_between_members_as_percent_of_their_mean_size": 6.0}}}]}